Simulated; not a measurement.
{"formula": "K2LiVO4", "space_group": "C2/m", "property": "orbital make-up of the electronic states", "method": {"name": "r²SCAN, with Löwdin's projections of the states", "program": "our DFT code", "known_error": "In our tests on 61 crystals, our DFT code and VASP agreed within 0.05 eV on a centre and 1 point on a share nine times in ten, but another choice of orbitals often changes a share by 10 to 60% of itself, and typically moves a centre by 0.1 eV, or by 0.3 for an early metal's d and 0.7 for a metal's p."}, "notes": ["Our DFT code projects the states on free atoms' orbitals, made orthogonal by Löwdin's method, and our own script averages over energy, so counts and shares are approximate.", "A shell's centre is the mean energy of the middle 80% of its filled states, over all its element's atoms, and its marks are the means around their 10% and 90% points. Its count includes its share of the bonds, so a formally empty shell has one too.", "What a shell has below the lowest energy that is counted, as in the 2s bands of N, O and F, is left out, so its count can be short.", "Energies are from the valence-band top, and states are counted down to −12 eV, or −17 for K 3p. A shell may have gaps between its marks, so its centre is a mean and needn't be a level. Weight in a distant band can pull a mark far out, and the centre too.", "The shares of the highest filled and the lowest empty state are means over any states that are degenerate with them. Those within 0.3 eV can differ, since a flatter band nearby can outweigh that state.", "The rest of the states lies in shells that aren't named, such as most elements' outer s, or in no orbital, as between the atoms. Most metals' empty p shells aren't projected on, so their neighbours' counts and shares take in part of that weight.", "The remaining notes are on the crystal's structure and ground state.", "In a chromate or an alkali metal's vanadate, the gap in r²SCAN can be too wide, as four were by 15 to 23% in our tests."], "structure": {"cell": {"a": 8.368, "b": 7.68, "c": 7.479, "beta": 90.34}, "sites": [["K", "4g", 0, 0.2154, 0], ["K", "4i", 0.299, 0, 0.3245], ["Li", "4h", 0, 0.1765, 0.5], ["V", "4i", 0.2875, 0, 0.7444], ["O", "4i", 0.0975, 0, 0.6567], ["O", "4i", 0.279, 0, 0.9728], ["O", "8j", 0.1123, 0.3193, 0.3282]], "relaxed_in": "r²SCAN", "starting_structure": "a measured one from the Crystallography Open Database"}, "values": {"filled_shells": {"K 3p": {"electrons_per_atom": 6.0, "centre_eV": -11.6, "lower_mark_eV": -11.8, "upper_mark_eV": -11.4}, "V 3d": {"electrons_per_atom": 3.0, "centre_eV": -2.58, "lower_mark_eV": -3.0, "upper_mark_eV": -2.2}, "O 2p": {"electrons_per_atom": 5.0, "centre_eV": -1.48, "lower_mark_eV": -2.8, "upper_mark_eV": -0.2}}, "shares_within_0.3_eV_of_the_valence_band_top_percent": {"O 2p": 98, "the rest": 2}, "shares_within_0.3_eV_of_the_conduction_band_bottom_percent": {"V 3d": 67, "O 2p": 26, "the rest": 6}, "shares_of_the_highest_filled_state_percent": {"O 2p": 99, "the rest": 1}, "shares_of_the_lowest_empty_state_percent": {"V 3d": 68, "O 2p": 22, "the rest": 10}}, "ground_state": {"method": "r²SCAN", "program": "our DFT code", "energy_above_hull_meV_per_atom": 0, "magnetic_order": "none"}, "notes_on_the_results": {"notes": ["The highest energy at which K 3p holds most of the states is −11.38 eV, and the next band begins 8.20 eV above that."]}, "run_times": {"this_property": ["Our DFT code, r²SCAN single point with density of states (16 atoms, 100 k-points, 800-point k-mesh for the density of states): 23 s on 16 vCPUs (AMD EPYC)."]}}